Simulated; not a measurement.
{"formula": "Li3Ba2US6", "space_group": "C2/m", "property": "effective masses", "method": {"name": "r²SCAN+rVV10 without spin–orbit coupling or phonons, as the bare bands' conductivity masses, averaged over each edge's carriers at 300 K", "program": "The DFT code and BoltzTraP2 26.3.1"}, "notes": ["A carrier's mass is the harmonic mean over directions.", "The distance to the next band is the least at one k-point, among the states within 0.1 eV of the edge.", "The moments are held in their order, which a real crystal may have lost at 300 K. Another order, even of nearly the same energy, can halve or double a heavy mass.", "Values are capped at 50 mₑ. A heavier mass is only rough, and the interpolation's noise can make it far too light.", "In reality an actinide's 5f bands are much changed by spin–orbit coupling and by correlation, which are left out, so the figures for any edge that is made of them are only a rough guide.", "The remaining notes are on the crystal's structure and ground state.", "A partly filled 5f shell has several states in r²SCAN, and a calculation can end in one that is up to 0.1 eV per atom above the lowest, with another gap and another ranking of the magnetic orders.", "The ground state's moments on uranium are the spins alone, without the orbital moments that spin–orbit coupling brings. The real moments on uranium, and their order, may be quite different, or they may vanish.", "r²SCAN puts the filled 5f levels of uranium too high and the empty ones too low, so the real gap may be much wider than r²SCAN's.", "With spin–orbit coupling a gap in r²SCAN+rVV10 is usually too narrow, so it needn't be nearer the real one than the gap without.", "r²SCAN+rVV10 can choose the wrong magnetic order, or give one to a crystal that really has none."], "caution": "Some of these results are doubtful; see the notes after them.", "structure": {"cell": {"a": 7.198, "b": 13.659, "c": 6.373, "beta": 110.41}, "sites": [["Li", "2a", 0, 0, 0], ["Li", "4g", 0, 0.3918, 0], ["Ba", "4h", 0, 0.176, 0.5], ["U", "2d", 0, 0.5, 0.5], ["S", "4i", 0.2629, 0, 0.7315], ["S", "8j", 0.217, 0.3634, 0.7677]], "relaxed_in": "r²SCAN+rVV10", "starting_structure": "a calculated one from the Alexandria database"}, "values": {"electron_mass_mₑ": 12, "electron_masses_by_direction_mₑ": {"along a": 7.0, "along b": 9.4, "normal to the ab plane": "over 50"}, "electron_density_of_states_mass_mₑ": 18, "effective_density_of_conduction_states_at_300_K_per_cm3": 1.8e+21, "distance_to_the_next_conduction_band_of_its_spin_eV": 0.0, "hole_mass_mₑ": "over 50", "hole_masses_by_direction_mₑ": {"at 2° from a": "over 50", "at 2° from the normal to the ab plane": "over 50", "along b": "over 50"}, "hole_density_of_states_mass_mₑ": 23, "effective_density_of_valence_states_at_300_K_per_cm3": 2.8e+21, "distance_to_the_next_valence_band_of_its_spin_eV": 0.49}, "ground_state": {"method": "r²SCAN+rVV10", "program": "dft", "energy_above_hull_meV_per_atom": 65, "magnetic_order": "antiferromagnetic"}, "notes_on_the_results": {"notes": ["Electrons: 6.98 mₑ along a, 9.41 along b and 150 normal to the ab plane, with a harmonic mean of 11.7. Their density-of-states mass, with all bands and valleys, is 17.6 mₑ. At the edge's own wavevector, the next band of its spin lies 0.02 eV higher. Among the states within 0.1 eV of the edge, that vertical distance falls to zero.", "Holes: 640 mₑ at 2° from a, 2400 at 2° from the normal to the ab plane and 3400 along b, with a harmonic mean of 1300. Their density-of-states mass, with all bands and valleys, is 23.0 mₑ. At the edge's own wavevector, the next band of its spin lies 0.49 eV lower. Among the states within 0.1 eV of the edge, that vertical distance is no smaller.", "The gap of these bands, 1.53 eV, is well under HSE06's, 2.81, so their edges may be other states than the real ones, or have other shapes.", "The magnetic cell is twice as large as the crystal's primitive cell. That folds the bands, so the next band can be the same one, brought from another wavevector."], "on_the_method": {"known_error": "We have no test on magnets or on bands as narrow as its electrons' and holes', whose masses depend strongly on the functional, and whose real carriers often hop as small polarons."}}, "run_times": {"this_property": ["r²SCAN+rVV10 single point with band energies, 6 runs (24 atoms, 80 k-points, spin-polarised): from 49 s (bands at 2 k-points) to 5.7 min (bands at 320 k-points) on 16 vCPUs (Intel Xeon), summing to 13 min.", "BoltzTraP2, band interpolation and Boltzmann transport (24 atoms, 22 bands, 270 irreducible k-points): 9 s on 4 vCPUs (AMD EPYC).", "Together these used 3.6 vCPU-hours."]}}